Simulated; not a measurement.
{"formula": "HgBeTe2", "space_group": "Pmc2_1", "property": "band gap under pressure", "method": {"name": "r²SCAN+rVV10, from cells of slightly less and more volume with the shape and atoms relaxed, at 0 K", "program": "dft", "known_error": "In our tests of r²SCAN on nine mostly stiff crystals without moments, the gap's dE/d ln V was on average 1.0 eV from the measured one and its dE/dP 7 meV per GPa, though a soft crystal's error per GPa can be many times that."}, "notes": ["The slopes leave out spin–orbit coupling, which can change them.", "The remaining notes are on the crystal's structure and ground state.", "Without spin–orbit coupling, a narrow gap in r²SCAN+rVV10 of a compound of Sb, Te, Hg or Tl can be too wide as well as too narrow.", "With spin–orbit coupling a gap in r²SCAN+rVV10 is usually too narrow, so it needn't be nearer the real one than the gap without."], "caution": "Some of these results are doubtful; see the notes after them.", "structure": {"cell": {"a": 4.214, "b": 7.481, "c": 7.079}, "sites": [["Hg", "2a", 0, 0.1721, 0], ["Be", "2b", 0.5, 0.343, 0.4889], ["Te", "2a", 0, 0.19, 0.3944], ["Te", "2b", 0.5, 0.3668, 0.8352]], "relaxed_in": "r²SCAN+rVV10", "starting_structure": "a calculated one from the Alexandria database"}, "values": {"gap_slope_with_pressure_meV_per_GPa": -16.8, "gap_slope_with_log_volume_eV": 0.85, "least_direct_gap_slope_with_log_volume_eV": -2.52, "hydrostatic_bulk_modulus_GPa": 50.5}, "ground_state": {"method": "r²SCAN+rVV10", "program": "dft", "energy_above_hull_meV_per_atom": 36, "band_gap_eV": 0.92, "band_gap_with_spin_orbit_eV": 0.73, "magnetic_order": "none"}, "notes_on_the_results": {"notes": ["With 2% less and more volume (steps of 0.02 in ln V), and the shape and atoms relaxed, the pressure changes by +1.06 and −0.97 GPa, which is a bulk modulus of 50.5 GPa. Each 1% of volume changes a by 0.42%, b by 0.29% and c by 0.29%.", "The r²SCAN+rVV10 gap changes by −18 meV when squeezed and by +16 meV when stretched, so dE/d ln V is 0.85 eV and dE/dP is −16.8 meV per GPa.", "The least direct gap changes by +49 meV when squeezed and by −52 meV when stretched, so its dE/d ln V is −2.52 eV and its dE/dP is 49.8 meV per GPa.", "A slope of under 1 eV in the volume is within the method's error, so even its sign is unsure."]}, "run_times": {"this_property": ["r²SCAN+rVV10 relaxation in a fixed cell, 6 runs (8 atoms, 168 k-points): from 14 s (3 steps) to 25 s (5 steps) on 16 vCPUs, summing to 1.8 min.", "r²SCAN+rVV10 single point with band energies, 3 runs (8 atoms, bands at 56 k-points): from 20 s (90 k-points) to 24 s (108 k-points) on 4 vCPUs (AMD EPYC), summing to 65 s.", "Together these used 33 vCPU-minutes."]}}